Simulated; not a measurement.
{"subject": "A step of wet etching: the Hf–O bond of Hf(OH)₃–OY(OH)₂(H₂O), attacked in water by HCl, with 3 further water molecules", "context": "The cluster is a free molecule that stands for one site of doped or mixed HfO₂, with no lattice to hold it. A metal starts with at most four neighbours here, fewer than it has in many solids, and so may react far more easily than its film. Its levels include its uptake of water, which is taken to be fast, so they aren't like for like with a nonmetal's. It can take up only the case's own few waters, which it shares with any second metal, so it may still have too few. The etchant is met in hydrochloric acid and the SC-2 clean. Clusters and etchants are crossed systematically, so this needn't be a workable etch, and one step's rate isn't a film's etch rate.", "cluster_smiles": "[OH][Y]([OH])(<-[OH2])[O:2][Hf:1]([OH])([OH])[OH]", "etchant_smiles": "[ClH:3]", "numbered_atoms": "1 is the centre, 2 leaves it, and 3 or an atom like it attacks. Protons on N, O, S and halogens are free to move, so the names are of the starting forms.", "total_charge": 0, "method": {"search": "A learned potential (OrbMol-v2), with a correction for the solvent that we fitted to DFT, searched at random for the complexes, intermediates and saddles, with protons passing directly or by way of the other molecules. It kept only paths on which the named etchant breaks the named bond, though a water may bind the centre too, and which leave the cluster's other bonds whole. So an attack by another of the molecules, on another bond or on a capping group may be faster. It also left out structures with a further bridge to a metal, which can be much lower. Most of that search ran on a quicker network that we taught to copy the potential, which then refined the lowest. A second search tried more of the waters on each metal, and other ways of sharing them and their protons, at the minima and saddles of the likelier paths, and a third did so again at those that then seemed to decide the barrier. DFT converged those that seemed clearly lower, and ωB97M-V chose among them. B3LYP-D4 binds each of a metal's ligands about 10 kJ/mol more weakly than ωB97M-V. That, and its liking for H₃O⁺, were then allowed for in choosing those forms, the paths and the side wells. All structures are closed shells, so no path by way of radicals, or of the solid's own electrons and holes, was searched.", "structures_and_vibrations": "B3LYP-D4 in PySCF, in a C-PCM continuum of water with SMD's radii (but at least 2 Å for metals), then converged the lowest candidates, followed each saddle downhill to both its ends by relaxations in short steps, and gave the vibrations, by differences of its forces. Its basis is def2-SVP on H to F, and def2-TZVP on heavier atoms without the main groups' f functions, with diffuse functions on N, chalcogens and halogens. Every structure, vibration and energy here is from DFT or beyond. ", "energies": "Final energies are single points by PySCF, in the def2-TZVPD basis with density fitting, in SMD's continuum of water at 25 °C, with SMD18's radii for Br and I and at least 2 Å for each metal. Elements past Kr have def2's scalar-relativistic core potentials, and there is no other relativity, no spin–orbit coupling and no counterpoise correction. The second continuum is C-PCM, with 1.2 times the van der Waals radii (1.32 Å for H, and at least 2.4 Å for metals) and no surface tensions. The values in a vacuum are on the same structures. There most ions with two or more negative charges don't bind their last electrons, which only the basis holds in. CCSD(T) is a composite estimate of its basis limit in a vacuum, with ωB97M-V's solvation energy added: Hartree–Fock in quadruple zeta, MP2's correlation extrapolated from triple and quadruple zeta (both by PySCF), and Psi4's DLPNO-CCSD(T) less its local MP2 in triple zeta, with its normal cut-offs, but for a tight one on pairs and looser ones on triples. The bases are jun-cc-pV(n+d)Z for H, B to F and Al to Cl, cc-pwCVnZ for the d block, and aug-cc-pwCVnZ less its highest diffuse shell for the heavier p block, with core potentials from Cu on. The d block's outer cores and the heavier p block's d shells are correlated, and other cores are frozen. On 14 small reactions of ours, the local approximation was 0.014 eV (0.6% of their mean size) from canonical CCSD(T) on average, and at most 0.04 eV (3%), and bound every complex a little too weakly.", "charges_and_bond_orders": "Charges, Wiberg's bond orders (both in intrinsic atomic orbitals) and frontier levels are ωB97M-V's in SMD. Atoms are numbered by their lines in that point's own structure, and angles are in degrees.", "free_energies": "A free energy adds to each method's energy the zero-point and thermal terms of a rigid rotor and harmonic oscillator, with Grimme's free-rotor entropy for soft modes, at 1 mol/L. Each state is the lowest arrangement that was found for it, with no symmetry number or entropy of conformers, so values are for one bond. Changes of conformer and of hydrogen bonds, the moves of protons away from an intermediate's centre or within the reactants' and products' complexes, and a metal's uptake of water are all taken to be fast.", "barriers_and_rates": "The barrier is the largest rise in free energy along the path, from the separate reactants, their complex, or any intermediate that is reached before that rise's top. B3LYP-D4, with estimated thermal terms, judges which minima off the path are so reached. But where such a minimum seemed deep enough to raise the barrier, and its way in lay within about 30 kJ/mol of that top, ωB97M-V at 25 °C settles it for all methods. Every method's barrier is along the path that is lowest by ωB97M-V, which needn't be its own lowest. Rates are Eyring's, with no tunnelling or recrossing. The continuum is that of pure water at 25 °C at every temperature, which is a rough stand-in for a hot or concentrated bath, and its own entropy is counted in the energy. Bringing molecules together costs a gas's entropy here, so a barrier from the separate reactants probably grows too fast with temperature, by roughly 15 kJ/mol in 100 K, and these rates give no reliable activation energy."}, "known_errors": "These calculations missed their check against measurements, in every method. On 31 measured rates of molecules in water, ωB97M-V's barriers are 13 kJ/mol (17%) off on average, which is over a hundredfold in rate. It orders 49 of 53 clearly different pairs of molecules' rates rightly, but its differences are about as far off as the measured ones are large. Against 19 etch rates of Si, Ge and their compounds, each taken as one site's barrier, it's 27 kJ/mol (30%) off, and orders only 16 of 21 clear pairs rightly, so it doesn't predict selectivities. Its 22 activation energies are 30 kJ/mol (51%) too low on average. No molecule tested an oxidation, fluoride's attack on Si, or any bond of Si or Ge but Si–O, and nothing tested HfO₂, ZrO₂, a low-k film or any III–V compound but AlN. For metals, ωB97M-V's barriers are 15 kJ/mol (29%) too low on average for eight exchanges on dissolved Al and Ga. Against nine etch rates of metals' oxides they are 44 (54%) too low, and order only 8 of 14 clear pairs rightly. In our own tests, three new searches in place of the one, with an earlier and less thorough way of following them up, moved 102 barriers by 4 kJ/mol (6%) on average, 13 of them by over 10, and by at most 26. Converging and vibrating the structures again in a triple-zeta basis on every atom moved 21 smaller cases' barriers by 1.2 kJ/mol (1.4%) on average, and by at most 4. The forces leave out the grid's response. Adding it, on a finer grid, moved 34 structures' free energies by 0.3 kJ/mol on average (0.4% of a typical barrier), and by at most 3.", "separate_reactants": {"about": "The zero of every level is the cluster alone at 1 mol/L, and the etchant together with its waters at 1 mol/L, each in the continuum. That leaves out the coming together of Cl⁻ and H₃O⁺ from a dilute bath, whose free energy is +22 kJ/mol by ωB97M-V at 1 mol/L, from three waters round each. Its metal has taken up no more water there, so the other levels include any that it then binds.", "cluster": {"centre": "Hf6", "centre's_charge": 1.82, "centre's_neighbours": [{"atoms": "Hf6–O5", "group": "O(Y), which leaves", "length_ang": 1.913, "bond_order": 1.13, "charge": -0.88, "hydrogen_bonds_accepted": 0}, {"atoms": "Hf6–O7", "group": "OH", "length_ang": 2.011, "bond_order": 0.83, "charge": -0.89, "hydrogen_bonds_accepted": 0, "angle_from_the_leaving_atom": 111}, {"atoms": "Hf6–O8", "group": "OH", "length_ang": 2.039, "bond_order": 0.72, "charge": -0.85, "hydrogen_bonds_accepted": 1, "angle_from_the_leaving_atom": 103}, {"atoms": "Hf6–O9", "group": "OH", "length_ang": 2.008, "bond_order": 0.83, "charge": -0.89, "hydrogen_bonds_accepted": 0, "angle_from_the_leaving_atom": 112}], "highest_filled_eV": -10.388, "lowest_empty_eV": 0.471}, "etchant_with_its_waters": {"molecules": "Cl⁻ + H₃O⁺ + 2 H₂O", "highest_filled_eV": -9.665}}, "mechanism": "binding first: the metal takes a new group, beside its waters or in place of one, and the bond breaks afterwards", "lowest_path_found": [{"point": "the reactants' complex", "molecules": "HfYH₁₄O₁₀⁺ + Cl⁻", "free_energy_at_25_C_kJ_per_mol": {"ωB97M-V": -155.0, "PBE0-D3(BJ)": -126.3, "r²SCAN-D4": -135.8, "LC-ωPBE-D3(BJ)": -147.4, "ωB97M-V in C-PCM": -196.1}, "energy_without_thermal_terms_by_ωB97M-V_kJ_per_mol": -226.7, "centre": "Hf6", "centre's_charge": 1.77, "centre's_neighbours": [{"atoms": "Hf6–O5", "group": "OH(Y), which leaves", "length_ang": 2.166, "bond_order": 0.48, "charge": -0.82, "hydrogen_bonds_accepted": 0}, {"atoms": "Hf6–O7", "group": "OH", "length_ang": 2.057, "bond_order": 0.69, "charge": -0.86, "hydrogen_bonds_accepted": 1, "angle_from_the_leaving_atom": 85}, {"atoms": "Hf6–O8", "group": "OH", "length_ang": 2.057, "bond_order": 0.69, "charge": -0.87, "hydrogen_bonds_accepted": 1, "angle_from_the_leaving_atom": 85}, {"atoms": "Hf6–O9", "group": "OH", "length_ang": 2.033, "bond_order": 0.78, "charge": -0.91, "hydrogen_bonds_accepted": 0, "angle_from_the_leaving_atom": 84}, {"atoms": "Hf6–O12", "group": "OH", "length_ang": 1.978, "bond_order": 0.93, "charge": -0.83, "hydrogen_bonds_accepted": 0, "angle_from_the_leaving_atom": 180}]}, {"point": "saddle 1", "what": "Between the two ends of its descents, Hf6–Cl10 forms.", "unstable_mode_per_cm": "124i", "that_mode_mostly_changes": ["Hf6–Cl10"], "free_energy_at_25_C_kJ_per_mol": {"ωB97M-V": -141.6, "PBE0-D3(BJ)": -105.6, "r²SCAN-D4": -119.8, "LC-ωPBE-D3(BJ)": -131.8, "ωB97M-V in C-PCM": -182.9}, "energy_without_thermal_terms_by_ωB97M-V_kJ_per_mol": -216.2, "centre": "Hf6", "centre's_charge": 1.68, "centre's_neighbours": [{"atoms": "Hf6–O5", "group": "OH(Y), which leaves", "length_ang": 2.166, "bond_order": 0.5, "charge": -0.82, "hydrogen_bonds_accepted": 0}, {"atoms": "Hf6–O7", "group": "OH", "length_ang": 2.009, "bond_order": 0.84, "charge": -0.87, "hydrogen_bonds_accepted": 0, "angle_from_the_leaving_atom": 106}, {"atoms": "Hf6–O8", "group": "OH", "length_ang": 2.029, "bond_order": 0.8, "charge": -0.9, "hydrogen_bonds_accepted": 0, "angle_from_the_leaving_atom": 154}, {"atoms": "Hf6–O9", "group": "OH", "length_ang": 2.037, "bond_order": 0.79, "charge": -0.9, "hydrogen_bonds_accepted": 0, "angle_from_the_leaving_atom": 87}, {"atoms": "Hf6–Cl10", "group": "Cl", "length_ang": 3.17, "bond_order": 0.22, "charge": -0.71, "hydrogen_bonds_accepted": 2, "angle_from_the_leaving_atom": 79}, {"atoms": "Hf6–O12", "group": "OH", "length_ang": 2.146, "bond_order": 0.53, "charge": -0.85, "hydrogen_bonds_accepted": 2, "angle_from_the_leaving_atom": 79}]}, {"point": "intermediate 1", "what": "an intermediate with the bond whole, and a new group other than water on the metal", "molecules": "HfYH₁₄O₁₀Cl", "free_energy_at_25_C_kJ_per_mol": {"ωB97M-V": -167.5, "PBE0-D3(BJ)": -132.5, "r²SCAN-D4": -146.4, "LC-ωPBE-D3(BJ)": -161.2, "ωB97M-V in C-PCM": -206.7}, "energy_without_thermal_terms_by_ωB97M-V_kJ_per_mol": -235.0, "centre": "Hf6", "centre's_charge": 1.62, "centre's_neighbours": [{"atoms": "Hf6–O5", "group": "OH(Y), which leaves", "length_ang": 2.171, "bond_order": 0.48, "charge": -0.82, "hydrogen_bonds_accepted": 0}, {"atoms": "Hf6–O7", "group": "OH", "length_ang": 2.064, "bond_order": 0.73, "charge": -0.92, "hydrogen_bonds_accepted": 0, "angle_from_the_leaving_atom": 85}, {"atoms": "Hf6–O8", "group": "OH", "length_ang": 2.072, "bond_order": 0.66, "charge": -0.85, "hydrogen_bonds_accepted": 1, "angle_from_the_leaving_atom": 83}, {"atoms": "Hf6–O9", "group": "OH", "length_ang": 2.122, "bond_order": 0.58, "charge": -0.87, "hydrogen_bonds_accepted": 1, "angle_from_the_leaving_atom": 98}, {"atoms": "Hf6–Cl10", "group": "Cl", "length_ang": 2.662, "bond_order": 0.49, "charge": -0.61, "hydrogen_bonds_accepted": 1, "angle_from_the_leaving_atom": 83}, {"atoms": "Hf6–O12", "group": "OH", "length_ang": 2.049, "bond_order": 0.78, "charge": -0.9, "hydrogen_bonds_accepted": 0, "angle_from_the_leaving_atom": 173}]}, {"point": "saddle 2", "what": "Between the two ends of its descents, Hf6–O5 breaks.", "unstable_mode_per_cm": "86i", "that_mode_mostly_changes": ["O5–Hf6"], "free_energy_at_25_C_kJ_per_mol": {"ωB97M-V": -103.2, "PBE0-D3(BJ)": -76.3, "r²SCAN-D4": -88.7, "LC-ωPBE-D3(BJ)": -97.5, "ωB97M-V in C-PCM": -152.3}, "energy_without_thermal_terms_by_ωB97M-V_kJ_per_mol": -164.4, "centre": "Hf6", "centre's_charge": 1.67, "centre's_neighbours": [{"atoms": "Hf6–O5", "group": "OH(Y), which leaves", "length_ang": 3.19, "bond_order": 0.07, "charge": -0.88, "hydrogen_bonds_accepted": 1}, {"atoms": "Hf6–O7", "group": "OH", "length_ang": 2.064, "bond_order": 0.67, "charge": -0.85, "hydrogen_bonds_accepted": 1, "angle_from_the_leaving_atom": 90}, {"atoms": "Hf6–O8", "group": "OH", "length_ang": 2.085, "bond_order": 0.63, "charge": -0.87, "hydrogen_bonds_accepted": 1, "angle_from_the_leaving_atom": 77}, {"atoms": "Hf6–O9", "group": "OH", "length_ang": 2.005, "bond_order": 0.86, "charge": -0.86, "hydrogen_bonds_accepted": 0, "angle_from_the_leaving_atom": 166}, {"atoms": "Hf6–Cl10", "group": "Cl", "length_ang": 2.573, "bond_order": 0.61, "charge": -0.59, "hydrogen_bonds_accepted": 0, "angle_from_the_leaving_atom": 86}, {"atoms": "Hf6–O12", "group": "OH", "length_ang": 2.006, "bond_order": 0.83, "charge": -0.92, "hydrogen_bonds_accepted": 0, "angle_from_the_leaving_atom": 57}], "other_imaginary_modes_counted_as_real_per_cm": ["23i"]}, {"point": "the products' complex", "molecules": "HfH₇O₅Cl + YH₇O₅", "free_energy_at_25_C_kJ_per_mol": {"ωB97M-V": -128.8, "PBE0-D3(BJ)": -108.2, "r²SCAN-D4": -118.6, "LC-ωPBE-D3(BJ)": -129.9, "ωB97M-V in C-PCM": -177.9}, "energy_without_thermal_terms_by_ωB97M-V_kJ_per_mol": -173.3, "centre": "Hf6", "centre's_charge": 1.61, "centre's_neighbours": [{"atoms": "Hf6–O5", "group": "OH(Y), which leaves", "length_ang": 4.307, "bond_order": 0, "charge": -0.88, "hydrogen_bonds_accepted": 1}, {"atoms": "Hf6–O7", "group": "OH", "length_ang": 2.012, "bond_order": 0.84, "charge": -0.87, "hydrogen_bonds_accepted": 0}, {"atoms": "Hf6–O8", "group": "OH", "length_ang": 2.006, "bond_order": 0.85, "charge": -0.86, "hydrogen_bonds_accepted": 0}, {"atoms": "Hf6–O9", "group": "OH", "length_ang": 2.071, "bond_order": 0.66, "charge": -0.84, "hydrogen_bonds_accepted": 1}, {"atoms": "Hf6–Cl10", "group": "Cl", "length_ang": 2.585, "bond_order": 0.59, "charge": -0.6, "hydrogen_bonds_accepted": 0}, {"atoms": "Hf6–O11", "group": "OH₂", "length_ang": 2.235, "bond_order": 0.39, "charge": -0.74, "hydrogen_bonds_accepted": 0}, {"atoms": "Hf6–O12", "group": "OH₂", "length_ang": 2.211, "bond_order": 0.42, "charge": -0.74, "hydrogen_bonds_accepted": 0}], "imaginary_modes_counted_as_real_per_cm": ["4i"]}], "barrier": {"at_25_C_kJ_per_mol": {"ωB97M-V": 64.3, "PBE0-D3(BJ)": 56.2, "r²SCAN-D4": 57.8, "LC-ωPBE-D3(BJ)": 63.7, "ωB97M-V in C-PCM": 54.5}, "range_over_the_methods_kJ_per_mol": 9.8, "that_range_as_percent_of_ωB97M-V's_barrier": 15, "by_ωB97M-V_it_runs": "from intermediate 1 to saddle 2", "its_parts_by_ωB97M-V_kJ_per_mol": {"energy_in_a_vacuum": 85.8, "the_continuum": -15.2, "zero_point_energy": -3.3, "thermal_enthalpy": 0.6, "minus_T_times_entropy": -3.5}, "the_same_rise_by_the_structures'_B3LYP-D4_kJ_per_mol": 48.7}, "rates": [{"celsius": 25, "barrier_by_ωB97M-V_kJ_per_mol": 64.3, "log10_of_the_rate_per_second_with_1_mol_per_L_of_etchant_with_its_parts_together": {"ωB97M-V": 1.5, "PBE0-D3(BJ)": 2.9, "r²SCAN-D4": 2.7, "LC-ωPBE-D3(BJ)": 1.6, "ωB97M-V in C-PCM": 3.3}}, {"celsius": 80, "barrier_by_ωB97M-V_kJ_per_mol": 64.0, "log10_of_the_rate_per_second_with_1_mol_per_L_of_etchant_with_its_parts_together": {"ωB97M-V": 3.4, "PBE0-D3(BJ)": 4.6, "r²SCAN-D4": 4.4, "LC-ωPBE-D3(BJ)": 3.5, "ωB97M-V in C-PCM": 4.9}}], "net_reaction": {"about": "That bond's reaction with the neutral reagent, between separate molecules in the continuum with no explicit water, each at 1 mol/L but for water, which is pure. Against eight measured equilibria, ωB97M-V's net reactions are 28 kJ/mol (109%) too favourable for the four in which HF replaces a borate's OH, and 6 (47%) off on average for the rest.", "smiles": "Cl + [OH][Y]([OH])(<-[OH2])[O][Hf]([OH])([OH])[OH] >> [OH][Hf]([OH])([OH])[Cl] + [OH][Y]([OH])([OH])<-[OH2]", "free_energy_at_25_C_kJ_per_mol": {"ωB97M-V": -31.3, "PBE0-D3(BJ)": -30.9, "r²SCAN-D4": -28.4, "LC-ωPBE-D3(BJ)": -29.5, "CCSD(T)": -22.9, "ωB97M-V in C-PCM": -24.8}, "energy_without_thermal_terms_by_ωB97M-V_kJ_per_mol": -11.3}, "other_saddles_or_held_points": {"about": "These are the structures' own B3LYP-D4 energies, with no thermal terms, above the reactants' complex. None is on the paths above.", "list": [{"between": ["the products' complex", "an intermediate with the bond whole, and a new group other than water on the metal"], "is_a_saddle": true, "energy_kJ_per_mol": 69.1, "changing_bonds_ang": ["O–Hf 2.81"]}, {"between": ["the reactants' complex", "an intermediate with the bond whole, and a new group other than water on the metal"], "is_a_saddle": true, "energy_kJ_per_mol": 75.8, "changing_bonds_ang": ["Hf–Cl 3.17"]}]}, "starts_in_the_search": 10171, "series": ["Hf(OH)₃ bound to a metal through O, in which what changes is the group that leaves", "Hf(OH)₃–OY(OH)₂(H₂O) with each etchant"], "structures_ang": {"the separate cluster": ["O -1.178 2.904 -1.616", "Y -1.420 0.974 -0.730", "O -3.422 0.674 -0.019", "O -0.584 -0.833 -1.986", "O -0.055 0.653 0.905", "Hf 1.293 -0.654 1.271", "O 3.060 0.220 1.667", "O 1.362 -1.719 -0.466", "O 0.798 -1.806 2.838", "H -0.500 3.577 -1.472", "H -4.182 1.254 -0.157", "H 0.195 -1.253 -1.506", "H -0.315 -0.702 -2.908", "H 3.261 1.152 1.500", "H 1.769 -2.592 -0.559", "H -0.083 -1.849 3.236"], "the reactants' complex": ["O -0.724 -3.398 0.448", "Y 0.396 -1.540 -0.615", "O 0.852 -1.051 1.650", "O 2.046 -2.660 -1.250", "O 0.972 0.617 -0.977", "Hf 0.426 2.438 0.061", "O 1.269 1.546 1.712", "O -1.508 1.919 -0.407", "O 1.609 3.342 -1.322", "Cl -1.923 -1.899 2.950", "O -0.701 -1.737 -2.717", "O -0.068 4.107 1.000", "O -1.793 -0.685 -0.071", "H -1.167 -3.117 1.288", "H 1.020 -0.065 1.760", "H 2.737 -3.248 -1.569", "H 1.625 0.731 -1.683", "H -0.169 -4.158 0.683", "H -2.230 2.478 -0.084", "H 1.723 4.302 -1.289", "H 1.200 1.987 2.571", "H -0.183 -1.890 -3.524", "H -1.413 -1.125 -2.964", "H 0.074 -1.262 2.216", "H -0.282 4.943 1.423", "H -2.014 -0.889 0.862", "H -1.775 0.315 -0.154"], "saddle 1": ["O -1.137 -2.160 -1.350", "Y -0.603 0.138 -1.704", "O 1.567 -0.796 -1.057", "O -2.433 0.668 -2.554", "O -1.023 0.277 0.540", "Hf 0.134 0.192 2.369", "O -0.022 2.017 3.193", "O 1.480 -0.651 3.634", "O -1.520 -0.615 3.242", "Cl 0.553 -2.738 1.234", "O 0.539 2.120 -1.069", "O 1.618 0.897 0.989", "O 0.515 0.176 -3.808", "H -0.727 -2.482 -0.507", "H 1.436 -1.643 -0.581", "H -3.260 0.840 -3.014", "H -1.947 0.029 0.697", "H -2.079 -2.389 -1.295", "H 1.809 -1.555 3.543", "H -2.415 -0.731 2.899", "H -0.658 2.207 3.898", "H 1.194 2.478 -1.688", "H 1.046 1.836 -0.245", "H 1.794 -0.175 -0.305", "H 2.473 1.156 1.361", "H 0.182 0.710 -4.548", "H 1.483 0.197 -3.873"], "intermediate 1": ["O 1.385 -1.767 1.153", "Y 0.005 0.067 1.722", "O -1.615 -0.339 3.457", "O 1.225 0.776 3.299", "O 1.042 0.943 -0.084", "Hf 0.636 0.263 -2.106", "O 2.255 1.430 -2.634", "O 1.594 -1.449 -1.439", "O -1.207 -0.722 -1.738", "Cl -0.961 2.393 -2.134", "O -1.510 1.778 1.004", "O 0.399 -0.206 -4.086", "O -1.565 -1.388 0.697", "H 1.525 -1.724 0.149", "H -1.621 0.209 4.258", "H 1.371 0.726 4.250", "H 1.245 1.887 -0.003", "H 2.270 -1.771 1.550", "H 1.471 -2.264 -1.946", "H -2.017 -0.293 -2.046", "H 2.432 1.679 -3.551", "H -1.432 2.002 0.048", "H -2.459 1.706 1.190", "H -2.546 -0.513 3.244", "H 1.007 0.121 -4.763", "H -1.468 -1.202 -0.308", "H -1.459 -2.343 0.818"], "saddle 2": ["O -1.456 -2.337 -2.417", "Y -0.454 -0.739 -1.470", "O 1.388 -0.972 -2.998", "O -2.054 0.097 0.022", "O 0.507 -1.671 0.240", "Hf 0.830 0.360 2.679", "O 0.654 1.960 1.387", "O -1.236 0.174 2.472", "O 1.464 1.436 4.247", "Cl 0.616 -1.717 4.184", "O 0.768 1.289 -1.133", "O 2.384 -0.382 1.649", "O -1.604 0.778 -3.002", "H -1.819 -2.972 -3.042", "H 1.533 -1.834 -3.420", "H -1.770 0.154 0.999", "H 0.298 -2.533 0.623", "H 1.701 2.370 4.155", "H -1.674 -0.526 2.977", "H -2.551 0.903 -0.180", "H -0.080 2.580 1.511", "H 0.759 1.585 -0.166", "H 1.687 1.352 -1.431", "H 2.268 -0.652 -2.740", "H 1.968 -0.981 0.978", "H -1.635 1.728 -2.805", "H -2.491 0.548 -3.320"], "the products' complex": ["O -0.723 0.905 -4.236", "Y 0.021 0.314 -2.315", "O -0.322 -1.690 -1.462", "O -1.828 1.062 -1.076", "O 1.283 1.538 -0.991", "Hf -0.288 -0.351 2.547", "O -1.257 -1.851 3.473", "O -0.605 0.990 4.004", "O -1.895 0.052 1.303", "Cl 2.026 -1.013 3.490", "O 0.703 1.306 1.420", "O 0.475 -1.587 0.880", "O 2.102 -0.371 -3.313", "H 1.364 -1.969 0.909", "H 2.783 -0.773 -2.749", "H -1.876 0.701 -0.124", "H 0.103 -1.663 -0.122", "H -0.495 1.676 -4.771", "H -0.090 1.749 4.306", "H -2.680 -0.507 1.395", "H -1.559 -2.685 3.089", "H 0.636 2.199 1.789", "H -2.031 2.008 -1.029", "H -1.131 -2.210 -1.568", "H 0.975 1.400 0.399", "H 2.229 1.680 -1.130", "H 2.078 -0.911 -4.119"]}, "run_times": ["search by a learned potential (OrbMol-v2) plus a model of solvation (27 atoms): 671 s on 32 vCPUs (Intel Xeon).", "convergence of saddles, with the descents to their ends, by B3LYP-D4 in C-PCM water, in PySCF, 10 runs (27 atoms): 424 to 1,618 s each on 16 vCPUs (AMD EPYC, Intel Xeon).", "relaxation of the lowest candidates by B3LYP-D4 in C-PCM water, in PySCF, 5 runs (27 atoms): 161 to 845 s each on 16 vCPUs (AMD EPYC, Intel Xeon).", "search by a learned potential (OrbMol-v2) plus a model of solvation, 6 runs (11 to 27 atoms): 124 to 1,303 s each on 16 vCPUs (AMD EPYC, Intel Xeon).", "vibrations by B3LYP-D4 in C-PCM water, in PySCF, 6 runs (27 atoms): 613 to 1,460 s each on 32 vCPUs (AMD EPYC).", "def2-TZVPD single points in PySCF, in four functionals in SMD water, and in ωB97M-V also in C-PCM and a vacuum, 9 runs (27 atoms): 703 to 1,357 s each on 8 vCPUs (AMD EPYC, Intel Xeon).", "relaxation of the lowest candidates by B3LYP-D4 in C-PCM water, in PySCF (16 atoms): 444 s on 8 vCPUs (AMD EPYC).", "vibrations by B3LYP-D4 in C-PCM water, in PySCF (16 atoms): 300 s on 16 vCPUs (AMD EPYC).", "relaxation of the lowest candidates by B3LYP-D4 in C-PCM water, in PySCF, 4 runs (2 to 11 atoms): 16 to 324 s each on 4 vCPUs (AMD EPYC).", "vibrations by B3LYP-D4 in C-PCM water, in PySCF, 4 runs (2 to 11 atoms): 7 to 194 s each on 4 vCPUs (AMD EPYC).", "search by a learned potential (OrbMol-v2) plus a model of solvation, 3 runs (2 to 10 atoms): 9 to 288 s each on 4 vCPUs (AMD EPYC).", "def2-TZVPD single points in PySCF, in four functionals in SMD water, and in ωB97M-V also in C-PCM and a vacuum, 5 runs (2 to 16 atoms): 9 to 366 s each on 4 vCPUs (AMD EPYC)."]}